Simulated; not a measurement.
{"formula": "Ca2TiO4", "space_group": "Pnma", "property": "point defect", "of": {"defect": "interstitial H"}, "method": {"name": "r²SCAN supercell at one k-point, searched from several starting structures in PBEsol, relaxed in VASP, given its energies by single points in our DFT code, corrected for its size, and set against HSE06's band edges", "program": "VASP 6.6.1 for the supercells' structures, with our DFT code for their energies, our DFT code for the band edges and the permittivity, and pydefect 0.10.1 for the correction", "known_error": "Hydrogen's levels were 0.07 eV from measured ones on average in eight semiconductors, though in wide gaps it came out deep where a shallow state is also seen; formation energies were 0.5 eV off for Schottky and Frenkel pairs, nearly all in halides, and a like calculation of neutral oxygen vacancies was 0.8 eV off. All those tests but the oxygen vacancies' had VASP's energies for the supercells, and not our DFT code's. The cells weren't relaxed again in our DFT code, which would usually change the energies only slightly."}, "notes": ["Charges from +1 to −1 were calculated, in a supercell of 112 atoms whose images lie 12.7 Å apart. There, at one mean-value k-point, away from Γ, VASP relaxed eleven defect structures with PBEsol, and then, with r²SCAN, the best at each charge that the defect held. A relaxation stops, often at its first step in the second functional, once it is predicted to gain under 4 meV more in the first or 8 meV in the second, and that gain is counted. One that runs out of steps may have up to 50 meV left. The size correction (after Kumagai and Oba) uses a static permittivity of 8.2 to 8.6 by axis.", "Only its likeliest places were calculated, so a lower one may have been missed. Only the nearest neighbours are listed, so longer bonds may be left out. In such a compound of Ti, HSE06's gap may be too wide as well as too narrow, and the levels' depths err with it. The edges' error also passes into the formation energies of charged states, and of those with a shallow or localised carrier.", "The remaining notes are on the crystal's structure and ground state.", "In a wide-gap oxide of Ti, V, Nb, Ta, Mo or W, the gap in r²SCAN is typically 0 to 15% below the measured edge of absorption, by our tests."], "structure": {"cell": {"a": 11.356, "b": 6.754, "c": 5.39}, "sites": [["Ca", "4a", 0, 0, 0], ["Ca", "4c", 0.2223, 0.25, 0.4929], ["Ti", "4c", 0.4038, 0.25, 0.9351], ["O", "4c", 0.0479, 0.25, 0.7152], ["O", "4c", 0.4071, 0.25, 0.2755], ["O", "8d", 0.1633, 0.5397, 0.2802]], "relaxed_in": "r²SCAN", "starting_structure": "a guess, made by putting other elements into another crystal's structure, and relaxing or resizing it with learned potentials"}, "values": {"host_band_gap_eV": 5.83, "stable_charges": [1, -1], "transition_levels": [{"charges": "+1/-1", "above_valence_band_eV": 3.87, "below_conduction_band_eV": 1.96}], "formation_energy_with_fermi_level_at_valence_band_top_eV": {"+1": -1.98, "0": 2.8, "-1": 5.77}, "formation_energy_with_fermi_level_in_mid_gap_eV": 0.94, "growth_for_these_energies": {"favours_the_defect": "most", "chemical_potentials_from_elements_at_0_K_eV": {"H": -0.71}, "in_equilibrium_with": ["H₂ gas at 1000 K and 1 bar"]}}, "ground_state": {"method": "r²SCAN", "program": "our DFT code", "energy_above_hull_meV_per_atom": 0, "magnetic_order": "none"}, "notes_on_the_results": {"notes": ["Aligned by the mean electrostatic potential, HSE06's valence-band top lies 0.69 eV below r²SCAN's, and its conduction-band bottom 0.40 eV above r²SCAN's, whose gap is 4.74 eV with the supercell's settings. Unless it is said below, a deep level stays put while those edges move, so its depth changes by that edge's shift.", "The formation energies and levels are from single points in our DFT code with r²SCAN, at the same k-point, on the structures that VASP relaxed: the perfect cell's and the defect's at charges of +1, 0 and −1. The elements' energies are our DFT code's too, as the chemical potentials are. The structures, the spins and the orbitals that decide which states count are VASP's. So are r²SCAN's own gap and band edges above.", "The level (+1/−1) takes more than one electron at once (negative U), and there the charge 0 lies 0.90 eV higher.", "At a charge of +1, it has 1 O at 0.99 Å. At a charge of −1, it has 1 Ti at 2.10 Å, 3 Ca at 2.31 to 2.67 Å and 1 O at 2.56 Å.", "H₂ is taken as no richer than at 1000 K and 1 bar, and all else is at 0 K. Steam and hydrogen's other gaseous compounds are counted only as solids at 0 K, so in a crystal that hydrogen reduces easily the true formation energy is higher. With the Fermi level less than 1.98 eV above the valence-band top, or less than 0.06 eV below the conduction-band bottom, its energy is below zero, so it would form until it had pushed the Fermi level back."]}, "run_times": {"this_property": ["Our DFT code, r²SCAN single point (28 atoms, 24 k-points): 15 s on 4 vCPUs (AMD EPYC).", "Our DFT code, HSE06 single point (28 atoms, 18 k-points): 84 s on 16 vCPUs (AMD EPYC).", "Our DFT code, r²SCAN single point with band energies (28 atoms, 64 k-points, bands at 4 k-points): 12 s on 16 vCPUs (AMD EPYC).", "Our DFT code, r²SCAN DFPT Γ-point phonons, permittivity and Born charges with their ground state (28 atoms, 24 k-points, further k-points of its own for the field's response): 58 s on 16 vCPUs (AMD EPYC).", "pydefect, finite-size charge corrections, 11 runs: 2 to 3 s each on 4 vCPUs (AMD EPYC), summing to 31 s.", "Our DFT code, r²SCAN single point, 4 runs (1 k-point): from 2.9 min (113 atoms, charged cell) to 7.5 min (113 atoms, spin-polarised) on 4 vCPUs (Intel Xeon), summing to 17 min.", "Its runs, timed or not, include those on the perfect crystal, and any on an element, but not those behind its hull of competing phases."]}}